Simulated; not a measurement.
{"step": "N2O* → N2* + O*", "covered_by": "CO*, 8 in the cell, or 7.9 a nm²", "face": "Ru(0001)", "about": "Part of a network of reactions for the thermal atomic layer deposition of Ru on itself. The slab was cut from the crystal at rev-vdW-DF2's lattice (a = 2.711, c = 4.276 Å), and is 6.4 Å thick, with its lowest 50% of atoms held. In rev-vdW-DF2's tests of this slab with Cl, CO and an adatom, a finer k-mesh than the energies' moved an energy of adsorption by up to 0.01 eV (0.5%), a wider cell (where the site was the same) by 0.01 eV (0.6%), and more held layers by 0.07 eV (3.3%), where the percentages are of those energies' mean size.", "method": "Plane-wave PAW DFT in our DFT code. rev-vdW-DF2 made the structures and vibrations, from starts that learned potentials proposed, and r²SCAN+rVV10, optB88-vdW and RPBE are single points on those structures. optB88-vdW is close kin to rev-vdW-DF2, so their agreement shows little. RPBE has no dispersion, so it binds large fragments too weakly, to the slab and to each other. A star marks what is adsorbed. Energies are electronic, with no zero-point energy unless they say so. PET-MAD ran with D3 dispersion. The slab is Ru64, with its lowest 32 atoms held, in a cell of 1.02 nm² by 22.5 Å, with a dipole correction. Its k-mesh is 2×2 shifted for structures and 3×3 shifted for energies, which are extrapolated from a Gaussian smearing of 0.2 eV. Each energy had a search for lower electronic states. rev-vdW-DF2's also tested for a magnet, and the other methods have spin only where it found one. In a bond or a structure the slab's atoms are marked (s) and the layer's (l), and z is from the slab's highest atom under the layer alone. Atoms count as bonded within 1.22 times the sum of their covalent radii plus 0.1 Å, and hollows of different stacking aren't told apart. Wavenumbers are with the slab held still, so by the reduced mass the stretch of a bond to one of its atoms is too low, by up to about half where that atom is much the lighter. The layer is held still too, so the stretch of a heavy atom's bond to one of its light atoms can be several times too low. The layer's copies are spectators, and whatever the equation names is added to them. Every structure has that same count, which stay whole on the slab but are arranged anew, and its energy is taken against the layer alone, as its own search arranged it, which needn't be the lowest way. What is added can squeeze the spectators into the rest of a small cell, which can cost more than on a wide face at this coverage. Only a metal atom that is added, bare or in a complex, may bond to spectators, and not if one of its ligands is their like. Any other bond to one counts as another species, and so as another step. Whether such a layer would form, or last at a process's temperature, isn't tested here. Each reactant and product is at its lowest found, in a cell of its own with the whole layer. But N2O* was sought by landing the free molecule, so a lower form may lie behind a barrier. A path may pass through such a form, and the values still count from the given one.", "the_layer_alone_in_rev-vdW-DF2": {"copies_by_their_bonds": {"C to 1 Ru": 8}}, "search": "The learned potential PET-MAD began 18 scans and 40 guesses with the bonds half made, tried tops in 112 further arrangements of the spectators, and refined the lowest. DFT tried 4 of its lowest paths, and a lower one may exist. Moves between sites, of the spectators too, are taken to be faster than the step.", "known_errors": ["Against 15 barriers of small molecules on Ru, Rh, Ir and NiAl, derived from measurements (three are those of functionals that match molecular beams, one of them RPBE), the mean absolute error was 0.41 eV (46% of the mean size) in rev-vdW-DF2, 0.50 (55%) in r²SCAN+rVV10, 0.35 (39%) in optB88-vdW and 0.16 (18%) in RPBE. On average rev-vdW-DF2 put the 7 from the gas 0.56 eV (77%) too low, the 5 splittings on the surface 0.29 eV (31%) too low and the 3 recombinations 0.28 eV (22%) too high. In rev-vdW-DF2, 29 differences between them of over 0.2 eV (0.87 on average) were 58% off, and 86% had the right sign. So rev-vdW-DF2 missed our pass mark (0.2 eV and 25%, with differences under 50% off and 85% right in sign). RPBE met it. Trends between faces are barely tested. No measured case had a halogen, a precursor or a large ligand, or was on Mo or a silicide.", "That check is of clean faces. Among spectators only two values were checked, water's binding among O on Ru and CO's barrier to burning among O on Rh (with 0.44 of a layer, against the measured 0.5), and the mean absolute error was 0.18 eV (20% of the mean size) in rev-vdW-DF2, 0.33 (37%) in r²SCAN+rVV10, 0.18 (21%) in optB88-vdW and 0.27 (30%) in RPBE. These are too few for a pass.", "A lower arrangement may exist. A fragment that is no step's reactant has seldom had such a start.", "Of 161 random states and tops on covered faces, a search twice as long from another seed found one lower by over 0.1 eV for 29 (18%), by 1.12 eV at most, and only a higher one for 25. It found one for 1 of the 2 that had none.", "In 14 random cases with no spin in the narrower cells, VASP's r²SCAN+rVV10 gave the saddles' heights over their two ends within 0.008 eV of this program's on average (1.0% of their mean size), and 0.04 eV at worst."], "outcome": "The top is a saddle that was converged on DFT's forces, with a negative curvature along its mode. DFT relaxations from its two sides gave the structures before and after it. Those could stop at 0.05 eV/Å, so either may be a shelf and no true minimum.", "top_above_the_reactants_eV": {"covered": {"rev-vdW-DF2": 0.2, "r²SCAN+rVV10": 0.38, "optB88-vdW": 0.3, "RPBE": 0.54, "range": "0.34 eV, 96% of their mean size (0.18 eV without RPBE)"}, "clean": {"rev-vdW-DF2": 0.04, "r²SCAN+rVV10": 0.02, "optB88-vdW": 0.04, "RPBE": 0.08}}, "top_above_the_free_molecule_eV": {"covered": {"rev-vdW-DF2": -0.68, "r²SCAN+rVV10": -0.7, "optB88-vdW": -0.48, "RPBE": 1.22, "range": "1.92 eV, 249% of their mean size (0.22 eV without RPBE)", "signs": "differ, but only by RPBE's"}, "clean": {"rev-vdW-DF2": -1.21, "r²SCAN+rVV10": -1.44, "optB88-vdW": -1.17, "RPBE": -0.12}}, "top_above_the_products_eV": {"covered": {"rev-vdW-DF2": 3.03, "r²SCAN+rVV10": 3.12, "optB88-vdW": 2.95, "RPBE": 2.67, "range": "0.45 eV, 15% of their mean size (0.17 eV without RPBE)"}, "clean": {"rev-vdW-DF2": 2.87, "r²SCAN+rVV10": 3.02, "optB88-vdW": 2.99, "RPBE": 3.12}}, "reaction_energy_eV": {"covered": {"rev-vdW-DF2": -2.83, "r²SCAN+rVV10": -2.75, "optB88-vdW": -2.65, "RPBE": -2.13, "range": "0.70 eV, 27% of their mean size (0.18 eV without RPBE)", "signs": "agree"}, "clean": {"rev-vdW-DF2": -2.83, "r²SCAN+rVV10": -2.99, "optB88-vdW": -2.95, "RPBE": -3.04}}, "rise_of_the_top_from_the_clean_face_eV": {"rev-vdW-DF2": 0.52, "r²SCAN+rVV10": 0.74, "optB88-vdW": 0.69, "RPBE": 1.35, "range": "0.83 eV, 101% of their mean size (0.22 eV without RPBE)", "signs": "agree"}, "entrance": "PET-MAD pressed the molecule through the layer onto the slab and lifted it off in several ways, and DFT relaxed only the highest point of the lowest one or two, with the height of its centre held and springs that keep its bonds from stretching far, which can raise it. A point whose layer then moved by over 0.8 Å is passed over, so the easiest way in may be lower. It lay 5.0 Å from the slab, and at -0.13 eV against the free molecule in rev-vdW-DF2. So no clear barrier over the gas was seen, but the potential may hide one further in.", "rates": {"about": "By transition-state theory, at kT/h over the highest in free energy of the top and the two sides, with no tunnelling, diffusion or count of equivalent paths. Where two fragments meet, a constant is per site, and is to be multiplied by both coverages. The adsorbate's atoms vibrate harmonically on a rigid slab, with imaginary modes and those under 50 cm⁻¹ raised to that, which understates the entropy of what is loosely bound. They leave out the layer's own vibrations and the entropy of its arrangements.", "°C": [200, 300, 400], "forward": {"rev-vdW-DF2_zero_point_change_to_the_top_eV": -0.03, "rev-vdW-DF2_prefactor_over_the_top_at_300_°C_per_s": "1.1e+13", "log10_rate_constant_per_s": {"rev-vdW-DF2": [11.1, 11.5, 11.8], "r²SCAN+rVV10": [9.3, 10.0, 10.5], "optB88-vdW": [10.0, 10.6, 11.0], "RPBE": [7.5, 8.5, 9.2], "range": [3.6, 3.0, 2.6], "range_without_RPBE": [1.8, 1.5, 1.3]}}, "backward": {"rev-vdW-DF2_zero_point_change_to_the_top_eV": -0.05, "rev-vdW-DF2_prefactor_over_the_top_at_300_°C_per_s": "2.3e+12", "log10_rate_constant_per_s": {"rev-vdW-DF2": [-19.4, -13.8, -9.9], "r²SCAN+rVV10": [-20.3, -14.6, -10.6], "optB88-vdW": [-18.5, -13.1, -9.3], "RPBE": [-15.5, -10.6, -7.2], "range": [4.8, 4.0, 3.4], "range_without_RPBE": [1.8, 1.5, 1.3]}}, "from_the_gas": {"about": "Of an ideal gas that is trapped at every collision, and then either leaves or takes this step, on 15 sites a nm². It assumes a free way to where the path begins, which may be a ready hole in the layer, so the real chance may be orders of magnitude lower.", "collisions_per_site_and_s_at_10_Pa": [12000.0, 11000.0, 10000.0], "log10_chance_per_collision_if_the_way_in_is_free": {"rev-vdW-DF2": [0.0, 0.0, 0.0], "r²SCAN+rVV10": [0.0, 0.0, 0.0], "optB88-vdW": [0.0, -0.1, -0.3], "RPBE": [-16.6, -14.3, -12.7], "range": [16.6, 14.3, 12.7], "range_without_RPBE": [0.0, 0.1, 0.3]}}}, "in_rev-vdW-DF2": {"apart": {"N2O*": "N to 3 Ru; N to 1 Ru; O to 1 Ru", "N2*": "N to 1 Ru", "O*": "O to 3 Ru"}, "along_the_path": {"before": {"eV_against_the_top_on_the_structures_mesh": -0.19, "parting_N2–O3_Å": 1.36, "bonded": "N to 3 Ru; N to 1 Ru; O to 1 Ru"}, "top": {"eV_against_the_top_on_the_structures_mesh": 0.0, "parting_N2–O3_Å": 1.66, "bonded": "N to 3 Ru; N to 1 Ru; O to 1 Ru"}, "after": {"eV_against_the_top_on_the_structures_mesh": -2.46, "parting_N2–O3_Å": 3.85, "bonded": "N to 1 Ru; O to 3 Ru"}}, "at_the_top": {"bonds_to_the_slab_Å": {"N1–Ru(s)": [2.02, 2.1, 2.2], "N2–Ru(s)": [2.2], "O3–Ru(s)": [1.89]}, "own_bonds_Å": {"N1–N2": 1.27, "N2–O3": 1.66}, "bader_charge_e": -1.09, "bader_charges_e": {"N1": -0.52, "N2": -0.01, "O3": -0.55}, "work_function_eV": {"the_layer_alone": 6.34, "with_it": 6.79}, "wavenumbers_cm-1": "463i 150 201 257 401 422 530 596 1188", "to_the_nearest_spectators_Å": ["N1–C(l) 2.98", "N2–C(l) 3.17", "O3–C(l) 3.31"], "structure_Å": "N1 0.00 0.00 1.28; N2 -0.23 1.05 1.95; O3 -1.83 1.45 1.81; Ru(s) -1.19 -0.94 -0.06; Ru(s) 1.56 -0.87 0.00; Ru(s) 0.23 1.52 -0.15; Ru(s) -2.41 1.45 0.01; C(l) -2.61 -1.43 1.50; C(l) 2.88 1.66 1.86; C(l) -2.61 4.65 1.41"}}, "notes": ["In RPBE the reactant lies above the free molecule at this structure, so barriers and rates from that state mean little there."], "doubts": ["Some of these results are doubtful; see the notes after them."], "notes_on_the_results": {"doubts": ["In rev-vdW-DF2 2 of 5 starts of N2O* on the clean face didn't stay as they were. The lowest of those became N2* + O*, 2.79 eV below the given state, which may be short-lived."]}, "run_times": ["a search for a fragment's layers with the learned potential PET-MAD (104 atoms): 2,716 s on 16 vCPUs (AMD EPYC).", "anneals by molecular dynamics, and relaxations with a learned potential, and not DFT (80 atoms): 136 s on one shared H100.", "relaxations with a learned potential, and not DFT (80 atoms): 2 s on one shared H100.", "rev-vdW-DF2 relaxation of a slab in our DFT code, 4 runs (80 atoms): 74 to 128 s each on 16 vCPUs (AMD EPYC).", "rev-vdW-DF2 single point on a slab in our DFT code, with a search for lower electronic states, 3 runs (80 to 83 atoms): 24 to 256 s each on 16 vCPUs (AMD EPYC).", "a search for a fragment's poses with the learned potential PET-MAD (67 atoms): 562 s on 16 vCPUs (AMD EPYC).", "a search for a step's saddles with the learned potential PET-MAD, 2 runs (67 to 83 atoms): 1,170 to 1,876 s each on 16 vCPUs (AMD EPYC).", "a search for a fragment's poses among spectators with the learned potential PET-MAD (83 atoms): 695 s on 16 vCPUs (AMD EPYC).", "rev-vdW-DF2 search for a saddle and its ends in our DFT code, with the learned potential PET-MAD choosing the steps (83 atoms): 1,258 s on 16 vCPUs (AMD EPYC).", "r²SCAN+rVV10 single point on a slab in our DFT code, with a search for lower electronic states, 2 runs (80 to 83 atoms): 116 to 127 s each on 16 vCPUs (AMD EPYC).", "optB88-vdW single point on a slab in our DFT code, with a search for lower electronic states, 2 runs (80 to 83 atoms): 41 to 63 s each on 16 vCPUs (AMD EPYC, Intel Xeon).", "RPBE single point on a slab in our DFT code, with a search for lower electronic states, 2 runs (80 to 83 atoms): 36 to 43 s each on 16 vCPUs (AMD EPYC).", "rev-vdW-DF2 force constants of an adsorbate by finite differences in our DFT code (83 atoms): 226 s on 16 vCPUs (AMD EPYC)."]}